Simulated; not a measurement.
{"formula": "Ag3Hg2In3Te8", "space_group": "P-4", "property": "surface energy and band edges", "of": {"face": "(1 1 0)", "terminations": ["AgHg2InTe4, with Ag2In2Te4 at 2.29 Å beneath it as cut", "Ag2In2Te4, with AgHg2InTe4 at 2.29 Å beneath it as cut"]}, "method": {"name": "r²SCAN+rVV10 on a slab, with HSE06 for the band edges that are marked so", "program": "dft", "known_error": "In our tests on ten faces, ionisation energies were on average 0.4 eV off in HSE06 and 0.8 in r²SCAN, and up to 1.1 and 1.7 too low (MgO), and seven faces' affinities 0.3 and 0.4 eV off on average, and up to 0.9 and 1.2; the surface energy is untested."}, "notes": ["Those differ slightly, which adds to the error of any difference between the runs, and can by itself fail a check.", "The slab's two sides differ, so its energy and stress are their means, and any pair of numbers is in the order of the terminations.", "The slab is bare and stoichiometric. A learned potential (PET-OMat) chose its cut and starting positions, from which r²SCAN+rVV10 relaxed it, with its middle held. A reconstruction may have been missed.", "The remaining notes are on the crystal's structure and ground state.", "The ground state's band edges weren't searched for again with spin–orbit coupling, so its gap with that may be too wide. The ground state's two gaps alone don't show whether spin–orbit coupling has inverted the bands.", "r²SCAN+rVV10 puts Cu's and Ag's filled d levels too high, so such a compound's gap is typically 0.6 to 1.1 eV too narrow, and can close.", "With spin–orbit coupling a gap in r²SCAN+rVV10 is usually too narrow, unless the bands are inverted, so it needn't be nearer the real one than the gap without."], "caution": "Some of these results are doubtful; see the notes after them.", "structure": {"cell": {"a": 6.488, "c": 12.83}, "sites": [["Ag", "1a", 0, 0, 0], ["Ag", "2g", 0, 0.5, 0.2454], ["Hg", "1b", 0, 0, 0.5], ["Hg", "1d", 0.5, 0.5, 0.5], ["In", "1c", 0.5, 0.5, 0], ["In", "2g", 0, 0.5, 0.7504], ["Te", "4h", 0.2463, 0.2478, 0.1237], ["Te", "4h", 0.2452, 0.747, 0.3711]], "relaxed_in": "r²SCAN+rVV10", "starting_structure": "a calculated one from the Materials Project", "slab": {"atoms": 80, "thickness_A": 22.9, "surface_cell": {"a": 9.18, "b": 12.83, "gamma": 90.0}}}, "values": {"mean_surface_energy_J_per_m2": 0.36, "ionisation_energy_eV": [5.17, 5.1], "electron_affinity_eV": [4.9, 4.83], "ionisation_energy_hse06_eV": [5.42, 5.34], "electron_affinity_hse06_eV": [4.73, 4.65], "mean_tensile_surface_stress_averaged_over_directions_N_per_m": 0.5, "outer_atoms_move_out_from_slab_middle_A": [{"Te": {"least": 0.0, "greatest": 0.52}, "Ag": -0.71, "Hg": -0.66, "In": -0.68}, {"Te": {"least": 0.01, "greatest": 0.55}, "Ag": -0.67, "In": -0.65}]}, "ground_state": {"method": "r²SCAN+rVV10", "program": "dft", "energy_above_hull_meV_per_atom": 3, "magnetic_order": "none"}, "notes_on_the_results": {"notes": ["The cut breaks 2.5 Ag–Te (2.77 Å), 2.5 In–Te (2.80 to 2.81 Å) and 1.7 Hg–Te (2.82 to 2.83 Å) bonds per nm², for the two new faces together.", "The values leave out spin–orbit coupling, which takes the crystal's gap from 0.27 to 0.07 eV, and can move both band edges. If it inverts the bands, the real face may have states that cross the gap."]}, "run_times": {"this_property": ["The learned potential PET-OMat, first guess at the structure, which DFT may not use (16 atoms): 8 s on 4 vCPUs (Intel Xeon).", "The learned potential PET-OMat, screening and relaxations of candidate slabs, 4 runs (at most 128 atoms): from 52 s (1 face) to 6.6 min (13 faces) on 16 vCPUs (AMD EPYC), summing to 10 min.", "r²SCAN+rVV10 single point, 19 runs: from 34 s (16 atoms, 486 k-points) to 11 min (80 atoms, 27 k-points, cell with vacuum) on 16 vCPUs, summing to 75 min.", "r²SCAN+rVV10 single point (16 atoms, 9 k-points, cell with vacuum): 22 s on 4 vCPUs (AMD EPYC).", "r²SCAN+rVV10 single point, 4 runs (16 atoms): from 33 s (75 k-points) to 96 s (60 k-points) on 4 vCPUs, summing to 4.0 min.", "r²SCAN+rVV10 single point (16 atoms, 25 k-points, cell with vacuum): 4 s on one H100 GPU.", "r²SCAN+rVV10 single point, 2 runs (48 atoms, cell with vacuum): 64 s (12 k-points) and 6.3 min (10 k-points) on 16 vCPUs.", "r²SCAN+rVV10 relaxation in a fixed cell (16 atoms, 16 k-points, cell with vacuum, 4 steps): 3.2 min on 4 vCPUs (AMD EPYC 7R13).", "r²SCAN+rVV10 relaxation in a fixed cell, 2 runs (48 atoms, cell with vacuum): 2.4 min (8 k-points, 6 steps) and 4.6 min (6 k-points, 7 steps) on 16 vCPUs (AMD EPYC).", "r²SCAN+rVV10 relaxation in a fixed cell, 4 runs (cell with vacuum): from 72 s (32 atoms, 16 k-points, 6 steps) to 6.9 min (80 atoms, 8 k-points, 6 steps) on 16 vCPUs (Intel Xeon), summing to 20 min.", "r²SCAN+rVV10 single point with band energies, 4 runs: from 9 s (16 atoms, 75 k-points, bands at 1 k-point) to 12 min (80 atoms, 27 k-points, bands at 11 k-points, cell with vacuum) on 16 vCPUs (Intel Xeon), summing to 24 min.", "r²SCAN+rVV10 single point with band energies (16 atoms, 54 k-points, bands at 1 k-point): 43 s on 4 vCPUs (Intel Xeon).", "HSE06 single point (16 atoms, 54 k-points): 58 s on 32 vCPUs (AMD EPYC).", "HSE06 single point (16 atoms, 54 k-points): 2.8 min on 32 vCPUs (Intel Xeon).", "HSE06 single point with band energies (16 atoms, 54 k-points, bands at 5 k-points): 68 s on 32 vCPUs (AMD EPYC).", "HSE06 single point, 3 runs (cell with vacuum): from 44 s (16 atoms, 9 k-points) to 54 min (48 atoms, 8 k-points) on 16 vCPUs (Intel Xeon), summing to 60 min.", "Together these used 57 vCPU-hours and 4 s of an H100.", "These runs were for 6 cuts of its faces together."]}}